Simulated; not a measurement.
{"formula": "Ag3AuZn2", "space_group": "C2/m", "property": "optical response and colour of a metal", "method": {"name": "r²SCAN", "program": "dft", "known_error": "In our tests on 21 metals, its reflectance near 633 nm missed the measured one by 4 percentage points in the median, but by 19 to 28 in copper, TiN and AuAl₂, and in an earlier test by 38 in VN."}, "notes": ["The spectrum is that of independent particles, without local fields or spin–orbit coupling. The free electrons' damping isn't calculated, but taken as 0.1 eV. The transitions between bands are smeared by 0.1 eV, and their lifetimes, which would smooth peaks and dips, are left out.", "A reflectance is a flat surface's at normal incidence, and the colour is that of its mirror reflection in daylight. They and ε are means over polarisations. The film is free-standing and has that mean ε, and the sunlight is AM1.5G. The sphere is far smaller than the wavelength, and a value for a range is a mean over photon energy.", "r²SCAN puts the filled d bands of Ag too high, so any transitions from them begin too low, in a true metal by some tenths of an eV.", "The lowest plasmon is taken as the first energy at which ε₁ rises through zero with an ε₂ under 2, or under 5 if that zero is sharp."], "structure": {"cell": {"a": 18.422, "b": 4.543, "c": 4.904, "beta": 103.69}, "sites": [["Ag", "4i", 0.0393, 0, 0.2798], ["Ag", "4i", 0.2863, 0, 0.9238], ["Ag", "4i", 0.368, 0, 0.5104], ["Au", "4i", 0.1244, 0, 0.8444], ["Zn", "4i", 0.2049, 0, 0.3891], ["Zn", "4i", 0.4441, 0, 0.1015]], "relaxed_in": "r²SCAN", "starting_structure": "a calculated one from the Alexandria database"}, "values": {"unscreened_plasma_energy_of_free_electrons_eV": 7.38, "least_unscreened_plasma_energy_over_polarisations_eV": 6.49, "polarisation_of_plasmon_and_onset": "in the direction in which the crystal conducts best", "lowest_plasmon_eV": null, "interband_onset_eV": null, "reflectance_percent": {"450 nm": 69, "550 nm": 83, "633 nm": 85, "650 nm": 86}, "permittivity_at_633_nm": {"ε1": -18, "ε2": 7.5}, "interband_ε2": {"0.5 eV": 97, "0.75 eV": 54, "1 eV": 28, "1.25 eV": 17, "1.5 eV": 11, "2 eV": 6.6, "3 eV": 4.2, "5 eV": 3.9}, "plasmonic_quality_−ε1/ε2_at_633_nm": 2.4, "colour_CIELAB": {"L*": 93, "a*": -1, "b*": 10, "C*": 10}, "sunlight_absorbed_by_an_opaque_piece_percent": 16, "daylight_through_a_10_nm_film_percent": 40, "width_of_hyperbolic_range_eV": 0.0, "absorption_of_a_small_sphere_in_water_um2_per_um3": {"400 to 700 nm": 25, "700 to 1350 nm": 1.5}, "mean_interband_ε2_from_800_to_2500_nm": 37}, "ground_state": {"method": "r²SCAN", "program": "dft", "energy_above_hull_meV_per_atom": 55, "magnetic_order": "none"}, "notes_on_the_results": {"notes": ["The free electrons' plasma energy is 7.38 eV (8.3 along b, 7.2 at 19° from c and 6.5 at 33° from a). The plasmon is given for light polarised in the direction in which the crystal conducts best. That polarisation's ε₁ first rises through zero at 7.04 eV, but with an ε₂ of 2.2 that is too damped to count as a plasmon. With such a loss a zero counts only if its width is under a fifth of its energy, and this one's width is 3.99 eV. That polarisation has no plasmon up to 23 eV.", "Up to 8 eV, the mean ε₂ of the transitions between bands has a local peak of 5.9 at 3.7 eV. For light polarised in the direction in which the crystal conducts best, the ε₂ of the transitions between bands is already over 1 at 0.3 eV, the lowest energy that is looked at, so no onset is given.", "At 633 nm, by axis, ε is −22 + 8.3i at 31° from c, −19 + 2.9i along b and −14 + 11i at 45° from a. Depending on the polarisation, the reflectance runs from 75 to 94%, a contrast of 19 points.", "Between 0.5 and 5 eV, a small sphere of it in water absorbs with its most prominent peak at 3.17 eV, where its cross-section for each volume is 85 μm² per μm³ and ε is −3.5 + 3.3i for the polarisation that absorbs most. By 5 eV that cross-section has risen further, to 114. The sphere's plasmon needs ε₁ near −3.5 and a small ε₂.", "From 6.96 eV to 7.04 eV, ε₁ is negative for one polarisation and positive for another. But to count as hyperbolic it has to be larger in size than ε₂ in both, and no such range is 0.05 eV wide. Within that stretch it comes nearest at 7.00 eV, where ε is −0.05 + 2.2i nearly perpendicular to the ac plane and 0.05 + 2.3i at 20° from c.", "The remaining notes are on the crystal's structure and ground state.", "The crystal's relaxation began in space group P-1 with 12 atoms in the primitive cell, and ended within 0.03 Å of the higher symmetry of space group C2/m."]}, "run_times": {"this_property": ["r²SCAN single point with independent-particle optics (12 atoms, 320 k-points, 160-point k-mesh for the optics, 164 bands, k·p interpolation between the k-points): 2.7 min on 16 vCPUs (Intel Xeon)."]}}